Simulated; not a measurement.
{"formula": "Ta4W3Ru", "space_group": "Pmmm", "property": "relaxed structure and formation energy", "method": {"name": "r²SCAN", "program": "dft", "known_error": "On alloys and other crystals with few anions or none in our tests, it missed measured formation enthalpies by 0.05 eV per atom and volumes by 1.5% on average. Its competing phases and elements may have used one too. Put on one zero, their energies agreed within 0.13 meV per atom in nine of ten, but about one magnetic run in fifty ended in another state."}, "notes": ["A learned potential took the relaxation's first steps, and DFT finished it. No distortion of lower symmetry was looked for, except any that an order of spins or orbitals brings, so the crystal may be unstable against one.", "The values with spin–orbit coupling rest on a further run, with no atom moved. All the others leave it out.", "The hull is built from a list of measured and predicted phases of these elements, in the same method. Most of those were relaxed by a learned potential and then loosely by DFT, which in a few left the potential's cell as it was.", "In our tests the cohesive energies of 22 transition metals missed by 0.4 eV per atom on average, and a compound carries its elements' errors in proportion.", "The states at the Fermi level are averaged over about 0.1 eV.", "A label such as Ta1 counts that element's sites, in the structure's order.", "The formation energy is relative to bcc Ta, bcc W and hcp Ru.", "Our list of phases has no other structure of this formula, so none was compared."], "values": {"formation_energy_eV_per_atom": -0.231, "energy_above_hull_meV_per_atom": 4, "cohesive_energy_eV_per_atom": 7.98, "band_gap_eV": 0.0, "states_at_fermi_level_per_eV_per_atom": 0.4, "unenhanced_sommerfeld_coefficient_mJ_per_K2_per_mol_of_atoms": 0.95, "density_g_per_cm3": 17.3, "volume_Å3_per_atom": 16.51, "magnetic_order": "none", "formation_energy_with_spin_orbit_eV_per_atom": -0.232, "band_gap_with_spin_orbit_eV": 0.0, "states_at_fermi_level_with_spin_orbit_per_eV_per_atom": 0.43, "dimensions_of_bonding": 3, "is_polar": false, "nearest_neighbours_Å": {"Ta–Ru": 2.76, "Ta–W": 2.76}, "neighbours": {"Ta1": "8 W (4 at 2.78 and 4 at 2.80 Å) and 6 Ta (2 at 3.20 and 4 at 3.23 Å)", "Ta2": "4 W at 2.76 Å, 4 Ru at 2.78 Å and 6 Ta at 3.20 Å", "Ta3": "2 Ru at 2.76 Å, 6 W (4 at 2.78 and 2 at 2.79 Å) and 6 Ta (4 at 3.20 and 2 at 3.23 Å)", "W1": "8 Ta (4 at 2.78 and 4 at 2.79 Å) and 6 W (2 at 3.20 and 4 at 3.23 Å)", "W2": "8 Ta (2 at 2.76, 4 at 2.78 and 2 at 2.80 Å), 2 Ru at 3.19 Å and 4 W (2 at 3.20 and 2 at 3.23 Å)", "Ru": "8 Ta (4 at 2.76 and 4 at 2.78 Å), 4 W at 3.19 Å and 2 Ru at 3.20 Å"}, "lowest_mixture_of_other_formulas": [{"formula": "Ta3WRu", "space_group": "Cmcm", "share_of_atoms": 0.625, "formation_energy_eV_per_atom": -0.305, "structure_is_from": "Alexandria"}, {"formula": "TaW2", "space_group": "I4/mmm", "share_of_atoms": 0.375, "formation_energy_eV_per_atom": -0.119, "structure_is_from": "OQMD"}], "energy_above_that_mixture_meV_per_atom": 4}, "structure": {"cell": {"a": 3.202, "b": 4.547, "c": 9.074}, "sites": [["Ta", "1a", 0, 0, 0], ["Ta", "1c", 0, 0, 0.5], ["Ta", "2r", 0, 0.5, 0.2523], ["W", "1f", 0.5, 0.5, 0], ["W", "2s", 0.5, 0, 0.2528], ["Ru", "1h", 0.5, 0.5, 0.5]], "relaxed_in": "r²SCAN", "before_relaxation": {"source": "a calculated one from the Alexandria database", "space_group": "Pmmm", "cell": {"a": 3.215, "b": 4.57, "c": 9.139}, "sites": [["Ta", "1a", 0, 0, 0], ["Ta", "1c", 0, 0, 0.5], ["Ta", "2r", 0, 0.5, 0.2521], ["W", "1f", 0.5, 0.5, 0], ["W", "2s", 0.5, 0, 0.2525], ["Ru", "1h", 0.5, 0.5, 0.5]]}}, "notes_on_the_results": {"notes": ["The relaxed crystal is itself among the listed phases, one from Alexandria.", "No lower state came from starting with parallel spins."]}, "run_times": {"relaxation_and_ground_state": ["The learned potential PET-MAD, first guess at the structure, which DFT may not use (8 atoms): 12 s on 4 vCPUs (AMD EPYC).", "r²SCAN single point, 5 runs (8 atoms): from 6 s (240 k-points, light settings) to 26 s (640 k-points) on 4 vCPUs (Intel Xeon), summing to 57 s.", "r²SCAN relaxation, 2 runs (8 atoms, 5 steps): 15 s (640 k-points) and 19 s (288 k-points) on 4 vCPUs.", "r²SCAN single point with band energies (8 atoms, 324 k-points, bands at 294 k-points): 14 s on 4 vCPUs (AMD EPYC 9R45).", "r²SCAN single point with density of states (8 atoms, 180 k-points, 1,440-point k-mesh for the density of states): 11 s on 4 vCPUs (Intel Xeon 6975P-C).", "r²SCAN+SOC single point with density of states (8 atoms, 180 k-points, 1,440-point k-mesh for the density of states): 58 s on 4 vCPUs (Intel Xeon 6975P-C).", "Together these used 12 vCPU-minutes."]}}